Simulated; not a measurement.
{"formula": "Bi2FeGaO6", "space_group": "P1", "property": "surface energy and band edges", "of": {"face": "(0 1 -1)", "terminations": ["FeGaO4, with Bi2O2 at 1.81 Å beneath it as cut", "Bi2O2, with FeGaO4 at 1.81 Å beneath it as cut"]}, "method": {"name": "r²SCAN+U (U = 2.5 eV on Fe) on a slab", "program": "dft"}, "notes": ["The cut breaks 8.3 Bi–O (2.28 to 2.48 Å), 2.8 Fe–O (2.01 Å) and 2.8 Ga–O (1.92 Å) bonds per nm², besides 2.8 Bi–O (2.71 Å) contacts, for the two new faces together.", "The slab's two sides differ, so its energy and stress are their means, and any pair of numbers is in the order of the terminations.", "With a U, the d or f electrons at a face may have several states, and no other was sought.", "The slab is bare and stoichiometric. A learned potential (PET-OMat) chose its cut.", "The values leave out spin–orbit coupling.", "The remaining notes are on the crystal's structure and ground state.", "In our tests on oxides, the gap in r²SCAN with a U missed measured ones by 0.5 eV on average, and was about as often too wide as too narrow.", "With spin–orbit coupling a gap in r²SCAN+U is usually too narrow, so it needn't be nearer the real one than the gap without.", "r²SCAN+U can choose the wrong magnetic order, or give one to a crystal that really has none."], "caution": "Some of these results are doubtful; see the notes after them.", "values": {"mean_surface_energy_J_per_m2": null, "ionisation_energy_eV": null, "electron_affinity_eV": null}, "structure": {"cell": {"a": 3.812, "b": 5.996, "c": 6.049, "alpha": 75.39, "beta": 87.4, "gamma": 87.63}, "sites": [["Bi", "1a", 0, 0, 0], ["Bi", "1a", -0.0485, 0.5078, 0.5097], ["Fe", "1a", 0.5426, 0.5333, 0.0449], ["Ga", "1a", 0.5436, 0.0289, 0.5475], ["O", "1a", 0.0449, 0.0831, 0.6183], ["O", "1a", 0.0405, 0.6066, 0.1032], ["O", "1a", 0.5599, 0.3389, 0.3614], ["O", "1a", 0.5432, 0.8669, 0.8722], ["O", "1a", 0.5854, 0.8196, 0.3733], ["O", "1a", 0.592, 0.3549, 0.8374]], "relaxed_in": "r²SCAN+U (U = 2.5 eV on Fe)", "starting_structure": "a calculated one from the Materials Project", "slab": {"atoms": 100, "thickness_A": 18.4, "surface_cell": {"a": 7.62, "b": 9.53, "gamma": 86.9}}}, "ground_state": {"method": "r²SCAN+U", "program": "dft", "energy_above_hull_meV_per_atom": 20, "magnetic_order": "antiferromagnetic"}, "notes_on_the_results": {"notes": ["As cut, the slab has an electric field inside, from a polar cut or from charge that passes between its sides, and it wasn't relaxed. Another termination of this face needn't have one. Such a field tilts a slab's levels, and makes its energy depend on its thickness. So its figures are unreliable, and none is given as a value."], "on_the_method": {"known_error": "None applies, since it gives no value."}}, "run_times": {"this_property": ["The learned potential PET-OMat, first guess at the structure, which DFT may not use (20 atoms): 10 s on 4 vCPUs (AMD EPYC).", "The learned potential PET-OMat, screening and relaxations of candidate slabs, 6 runs (at most 96 atoms): from 1.7 min (1 face) to 6.5 min (12 faces) on 16 vCPUs (AMD EPYC), summing to 19 min.", "r²SCAN+U single point, 26 runs (spin-polarised): from 9 s (20 atoms, 36 k-points) to 20 min (60 atoms, 64 k-points, cell with vacuum) on 16 vCPUs, summing to 2.9 h.", "r²SCAN+U single point, 4 runs (spin-polarised, cell with vacuum): from 36 min (100 atoms, 48 k-points) to 90 min (120 atoms, 40 k-points) on 32 vCPUs (Intel Xeon), summing to 3.5 h.", "r²SCAN+U single point with band energies (20 atoms, 3×3×3 k-mesh, bands at 1 k-point, spin-polarised): 14 s on 16 vCPUs (Intel Xeon).", "HSE06 single point with band energies (20 atoms, 3×3×3 k-mesh, bands at 2 k-points, spin-polarised): 84 s on 16 vCPUs (Intel Xeon).", "Together these used 166 vCPU-hours.", "These runs were for 10 cuts of its faces together."]}}